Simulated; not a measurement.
{"formula": "Tb2TeS2", "space_group": "Immm", "property": "relaxed structure and formation energy", "method": {"name": "r²SCAN+rVV10", "program": "our DFT code"}, "notes": ["A learned potential took the relaxation's first steps, and DFT finished it. No distortion of lower symmetry was looked for, except any that an order of spins or orbitals brings, so the crystal may be unstable against one.", "The values with spin–orbit coupling rest on a further run, with no atom moved. All the others leave it out. In our tests on six compounds, our DFT code and VASP differed by 0.01 eV per atom on average in the coupling's effect on the formation energy.", "The hull is built from a list of measured and predicted phases of these elements, in the same method. Most of those were relaxed by a learned potential and then loosely by DFT, which in a few left the potential's cell as it was.", "The relaxed crystal is itself among the listed phases, one from the Materials Project.", "Tb is calculated as trivalent, with its 4f electrons held in the core, so their moment and levels are left out. Its PAW file is pslibrary's, regenerated with an added f projector that was set by agreement with VASP.", "Holding 4f in the core leaves false steps in formation energy from one lanthanide to the next. The energy above the hull mostly cancels these steps. A frozen 4f shell overstates the lanthanides' contraction. In our r²SCAN tests against measured cells, insulators' volumes were typically 2% too large with Pr or Nd and 1 to 2% too small with Dy to Tm, against 0.5% too large with Y, La or Lu.", "The gap in r²SCAN+rVV10 is usually too narrow, but the 4f levels that are left out, above all Pr's and Tb's, can really lie inside a wide gap, and make the real one narrower still.", "With spin–orbit coupling a gap in r²SCAN+rVV10 is usually too narrow, so it needn't be nearer the real one than the gap without.", "Its values with spin–orbit coupling are our DFT code's without it, plus the changes that VASP finds in r²SCAN, since our DFT code can't add it with our PAW files that hold 4f electrons in the core."], "values": {"formation_energy_eV_per_atom": -2.165, "energy_above_hull_meV_per_atom": 27, "band_gap_eV": 2.08, "gap_is_direct": false, "least_direct_gap_eV": 2.45, "density_g_per_cm3": 5.61, "volume_Å3_per_atom": 30.15, "magnetic_order_without_4f_moments": "none", "formation_energy_with_spin_orbit_eV_per_atom": -2.154, "band_gap_with_spin_orbit_eV": 1.96, "least_direct_gap_with_spin_orbit_eV": 2.37, "dimensions_of_bonding": 3, "is_polar": false, "nearest_neighbours_Å": {"Tb–S": 2.72, "Tb–Te": 3.06}, "neighbours": {"Tb": "4 S (2 at 2.72 and 2 at 2.74 Å) and 2 Te at 3.06 Å [TbS₄Te₂ octahedron, angles 83 to 100°]", "Te": "4 Tb at 3.06 Å", "S": "4 Tb (2 at 2.72 and 2 at 2.74 Å)"}, "lowest_mixture_of_other_formulas": [{"formula": "Tb2S3", "space_group": "Pnma", "share_of_atoms": 0.667, "formation_energy_eV_per_atom": -2.447, "structure_is_from": "the Materials Project"}, {"formula": "Tb2Te3", "space_group": "Fddd", "share_of_atoms": 0.333, "formation_energy_eV_per_atom": -1.684, "structure_is_from": "the Materials Project"}], "energy_above_that_mixture_meV_per_atom": 27}, "structure": {"cell": {"a": 4.193, "b": 5.356, "c": 13.423}, "sites": [["Tb", "4i", 0, 0, 0.1665], ["Te", "2b", 0, 0.5, 0.5], ["S", "4j", 0.5, 0, 0.2976]], "relaxed_in": "r²SCAN+rVV10", "before_relaxation": {"source": "a calculated one from the Materials Project", "space_group": "Immm", "cell": {"a": 4.211, "b": 5.369, "c": 13.508}, "sites": [["Tb", "4i", 0, 0, 0.1665], ["Te", "2b", 0, 0.5, 0.5], ["S", "4j", 0.5, 0, 0.2961]]}}, "notes_on_the_results": {"notes": ["Through its 2 Te and 4 S, Tb shares edges with 7 Tb, and corners with 4 Tb (Tb–S/Te–Tb 160 to 180°).", "The formation energy is relative to hcp Tb (taken without spin, though weak 5d moments would lower that metal by about 20 meV per atom in r²SCAN with 4f frozen), trigonal Te and orthorhombic S₈.", "Another structure of this formula, one built by analogy with a form of Nd₂TeS₂, in space group P-3m1, lies 14 meV per atom below the crystal. That structure has a formation energy of −2.179 eV per atom and 26.4 Å³ per atom, and is listed with 5 atoms in its primitive cell. On its own mesh of k-points, that structure's gap is 1.9 eV in r²SCAN+rVV10.", "No moments survive from a start with parallel spins.", "The band gap is indirect, from Γ to the zone-boundary point k = (0, 0, 1). The least direct gap lies at a point near k = (0.33, 0.01, 1). Here k is in the reciprocal axes of the conventional cell.", "In VASP's r²SCAN, the gap with spin–orbit coupling is 2.01 eV, against 2.13 eV without it. Its band edges weren't searched for again with spin–orbit coupling, so its gap with that may be too wide."], "on_the_method": {"known_error": "On compounds with a large volume per atom in our tests, it missed measured formation enthalpies by 0.06 eV per atom and volumes by 1.7% on average. Its competing phases and elements may have used any of our builds. Put on one zero, their energies agreed within 0.13 meV per atom in nine of ten, but about one magnetic run in fifty ended in another state."}}, "run_times": {"relaxation_and_ground_state": ["The learned potential PET-OMat, first guess at the structure, which DFT may not use (5 atoms): 9 s on 4 vCPUs (AMD EPYC).", "Our DFT code, r²SCAN+rVV10 single point, 2 runs (5 atoms): 8 s (240 k-points) and 11 s (72 k-points, spin-polarised) on 4 vCPUs (Intel Xeon 6975P-C).", "Our DFT code, r²SCAN+rVV10 relaxation (5 atoms, 72 k-points, 5 steps): 4 s on 4 vCPUs (AMD EPYC 9R45).", "Our DFT code, r²SCAN+rVV10 single point with band energies, 3 runs (5 atoms, 72 k-points): from 6 s (bands at 78 k-points) to 8 s (bands at 20 k-points) on 4 vCPUs (Intel Xeon 6975P-C), summing to 21 s."]}}